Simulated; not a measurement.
{"reaction": "[ZnEtCl]2 → 2 ZnEtCl", "what": "Splitting the dimer of chloro(ethyl)zinc, in the gas", "ligands": {"Et": "ethyl"}, "about": "Each species is calculated as one uncharged molecule in vacuum, in its lowest form found, whatever its form in a real solid, liquid or vapour. Molecules are chosen to fill series, and some have never been made.", "series": ["Splitting the dimer of ZnClZ, in the gas", "Splitting the dimer of ZnEtZ, in the gas"], "method": {"program": "The DFT code, in Gaussian basis sets, with all electrons and scalar relativity (X2C).", "structures": "Shapes, conformers and spins were searched with the learned potential OrbMol-v2. The lowest few of each spin were then relaxed in PBE0-D3(BJ), which also gave the harmonic vibrations. That used x2c-TZVPPall on C and H, and the energies' basis on other atoms.", "energies": "Single points on those structures, each with a search for lower electronic states, in x2c-TZVPPall (quadruple zeta from K on) with added diffuse functions, and with no counterpoise correction. Open shells are unrestricted, and so is a singlet where that lowers it. Each species has the spin that is lowest in ωB97M-V, which is the main method. ωB97M(2) is a double hybrid.", "CCSD(T)": "On restricted Hartree–Fock orbitals, in x2c-TZVPPall, plus MP2's change on going to x2c-QZVPPall with added diffuse functions. Hf to Hg instead have cc-pwCVTZ-PP and cc-pwCVQZ-PP, with core potentials. The valence is correlated, with any shells just under it, and the rest is frozen. It isn't extrapolated to a complete basis.", "thermal_terms": "An ideal gas at 1 bar, of rigid rotors with PBE0-D3(BJ)'s unscaled harmonic vibrations. The entropy of modes under about 100 cm⁻¹ is damped by Grimme's formula. Only one conformer counts, so entropies and free energies of floppy molecules are rough. All the methods share these terms, and the spin–orbit shift.", "charges_and_bond_orders": "Intrinsic charges and spin populations come from the DFT code's own form of intrinsic atomic orbitals, and bond orders are Wiberg–Mayer indices in similar orbitals.", "spin_orbit_coupling": "Only degenerate radicals' first-order lowering is counted, from their PBE0 orbitals, or for a free atom from the DFT code's built-in PBE atom."}, "check_against_measurements": "This reaction counts as unchecked, as the check had too few cases like it. On 20 measured enthalpies of splitting dimers (halides of Li, Na, K, Al, Ga, In, Sn and Fe, and Al2Me6), ωB97M-V is off by a mean of 5 kJ/mol (3.1%), and passes the marks that were set beforehand.", "check_of_the_search": "Of 139 random reactions that were searched again, with 2.5 times the effort and other random starts, 0 of 263 species and 2 of 32 saddles came out over 4 kJ/mol lower. The largest fall in a barrier was 41 kJ/mol (13%). The reaction enthalpies moved by a mean of 0.1 kJ/mol (0.04%). That leaves out 1 whose repeat hadn't ended.", "products_less_reactants": {"enthalpy_at_298_K_kJ_per_mol": {"ωB97M-V": 69.0, "PBE0-D3(BJ)": 69.7, "r²SCAN-D4": 72.0, "ωB97M(2)": 66.7, "CCSD(T)": 71.0}, "agreement": "The 5 values agree on its sign. They span 5 kJ/mol, or 8% of ωB97M-V's.", "its_parts_kJ_per_mol": {"ωB97M-V electronic energy": 72.7, "spin–orbit shift": 0.0, "PBE0-D3(BJ) zero-point energy": -0.4, "heating to 298 K": -3.3}, "PBE0-D3(BJ)_entropy_at_298_K_J_per_mol_K": 159, "ωB97M-V_Gibbs_energy_at_1_bar_kJ_per_mol": {"298 K": 22, "500 K": -14, "700 K": -49}, "D3(BJ)_dispersion's_part_of_PBE0's_value_kJ_per_mol": 13.9}, "ceilings_on_the_rate": {"method": "A rough ceiling, as no path was searched: the equilibrium constant, times the rate at which the two products would rejoin if every collision of hard spheres 5 Å across did so, and at most kT/h. A barrier to rejoining, a change of spin or the need to line up makes the real rate lower, perhaps by powers of ten. It's the forward rate alone, in the high-pressure limit, so a small molecule at a reactor's pressure can be far slower, and a surface far faster. The rates aren't checked against measurements, and an error of 10 kJ/mol changes one 8-fold at 300 °C. The methods share their entropies, whose error can be tenfold too, and isn't in the spread.", "200 °C": {"log10_of_the_rate_per_s": {"ωB97M-V": 10.4, "PBE0-D3(BJ)": 10.3, "r²SCAN-D4": 10.1, "ωB97M(2)": 10.6, "CCSD(T)": 10.2}, "spread_across_methods_in_powers_of_ten": 0.6, "in_ωB97M-V": {"set_by": "the products' parting", "ΔH_kJ_per_mol": 66, "log10_of_the_prefactor_of_exp(−ΔH/RT)_per_s": 17.7}}, "300 °C": {"log10_of_the_rate_per_s": {"ωB97M-V": 11.8, "PBE0-D3(BJ)": 11.7, "r²SCAN-D4": 11.5, "ωB97M(2)": 12.0, "CCSD(T)": 11.6}, "spread_across_methods_in_powers_of_ten": 0.5, "in_ωB97M-V": {"set_by": "the products' parting", "ΔH_kJ_per_mol": 64, "log10_of_the_prefactor_of_exp(−ΔH/RT)_per_s": 17.6}}, "400 °C": {"log10_of_the_rate_per_s": {"ωB97M-V": 12.7, "PBE0-D3(BJ)": 12.7, "r²SCAN-D4": 12.5, "ωB97M(2)": 12.9, "CCSD(T)": 12.6}, "spread_across_methods_in_powers_of_ten": 0.4, "in_ωB97M-V": {"set_by": "the products' parting", "ΔH_kJ_per_mol": 62, "log10_of_the_prefactor_of_exp(−ΔH/RT)_per_s": 17.6}}}, "species": [{"species": "[ZnEtCl]2", "name": "chloro(ethyl)zinc dimer", "formula": "C4H10Cl2Zn2", "spin": "singlet", "starts_relaxed": {"by the learned potential": 64, "by DFT, until clearly higher": 2}, "in_PBE0-D3(BJ)": {"bonds_to_the_centre": [{"ligand": "Et", "count": 2, "distances_Å": {"Zn–C": 1.944}, "bond_order": 0.65, "relaxed_force_constant_N_per_m": 215, "ligand's_intrinsic_charge_e": -0.5}, {"ligand": "Cl", "count": 2, "binds": "bridging", "distances_Å": {"Zn–Cl": [2.291, 2.351]}, "sum_of_those_bonds'_orders": 0.42, "ligand's_intrinsic_charge_e": -0.73}], "angles_degrees": {"C–Zn–Cl": [128, 140], "Cl–Zn–Cl": [92]}, "distance_between_the_centres_Å": 3.231, "bond_order_between_the_centres": 0.0, "centre's_charge_e": {"intrinsic": 1.24, "Bader": 0.96}, "dipole_moment_D": 0.01, "highest_filled_level_eV": -7.18, "orbital_gap_eV": 6.41, "zero_point_energy_kJ_per_mol": 347.0, "entropy_at_298_K_J_per_mol_K": 503, "strongest_harmonic_infrared_bands_[cm⁻¹,km/mol]": [[241, 76], [290, 96], [3031, 104], [3093, 64], [3116, 66]], "atoms_Å": "Zn 0.000 0.000 0.000; C -1.044 0.070 2.727; C 0.235 0.235 1.915; H -0.864 0.221 3.796; H -1.475 -0.926 2.611; H -1.813 0.785 2.426; H 0.997 -0.478 2.242; H 0.667 1.228 2.071; Cl -1.997 -0.311 -1.202; Zn -0.743 -0.425 -3.116; C 0.332 -0.523 -5.827; C -0.960 -0.676 -5.032; H 0.166 -0.685 -6.897; H 1.094 -1.237 -5.508; H 0.763 0.473 -5.715; H -1.393 -1.669 -5.184; H -1.715 0.036 -5.376; Cl 1.254 -0.106 -1.914"}}, {"species": "ZnEtCl", "name": "chloro(ethyl)zinc", "formula": "C2H5ClZn", "spin": "singlet", "starts_relaxed": {"by the learned potential": 24, "by DFT, until clearly higher": 1}, "in_PBE0-D3(BJ)": {"bonds_to_the_centre": [{"ligand": "Et", "count": 1, "distances_Å": {"Zn–C": 1.925}, "bond_order": 0.65, "relaxed_force_constant_N_per_m": 227, "ligand's_intrinsic_charge_e": -0.48}, {"ligand": "Cl", "count": 1, "distances_Å": {"Zn–Cl": 2.094}, "bond_order": 0.41, "relaxed_force_constant_N_per_m": 240, "ligand's_intrinsic_charge_e": -0.73}], "angles_degrees": {"C–Zn–Cl": [180]}, "centre's_charge_e": {"intrinsic": 1.21, "Bader": 0.91}, "dipole_moment_D": 2.74, "highest_filled_level_eV": -7.98, "orbital_gap_eV": 7.28, "zero_point_energy_kJ_per_mol": 173.3, "entropy_at_298_K_J_per_mol_K": 331, "strongest_harmonic_infrared_bands_[cm⁻¹,km/mol]": [[397, 35], [572, 31], [3037, 42], [3100, 24], [3120, 30]], "atoms_Å": "Zn 0.000 0.000 0.000; C 1.777 0.537 -2.248; C 1.661 0.642 -0.729; H 1.003 1.114 -2.758; H 2.742 0.914 -2.597; H 1.690 -0.495 -2.594; H 1.779 1.679 -0.406; H 2.465 0.080 -0.243; Cl -1.806 -0.707 0.790"}}], "notes_on_the_results": {"remarks": ["The dimer is bridged by 2 Cl."]}, "run_times": ["search over shapes, conformers and spins, with the learned potential OrbMol-v2, 2 runs (9 to 18 atoms): 15 to 79 s each on 4 vCPUs (Intel Xeon).", "PBE0-D3(BJ) relaxations and vibrations, in the DFT code (18 atoms): 324 s on 8 vCPUs (AMD EPYC).", "single points in four functionals, with PBE0's charges and bond orders, in the DFT code (18 atoms): 135 s on 8 vCPUs (AMD EPYC).", "PBE0-D3(BJ) relaxations and vibrations, in the DFT code (9 atoms): 79 s on 4 vCPUs (AMD EPYC).", "single points in four functionals, with PBE0's charges and bond orders, in the DFT code (9 atoms): 66 s on 4 vCPUs (AMD EPYC).", "CCSD(T) in a triple-zeta basis, and MP2 in a quadruple-zeta one, in the DFT code (18 atoms): 24 s on one H200.", "CCSD(T) in a triple-zeta basis, and MP2 in a quadruple-zeta one, in the DFT code (9 atoms): 56 s on 8 vCPUs (AMD EPYC)."]}